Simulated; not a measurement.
{"material": "amorphous AlN", "defect": "Y in place of Al", "method": "These results are calculated by density functional theory, in the hybrid HSE06 unless a key names another functional. The film is modelled by 6 periodic cells, with no surface, which were chosen from 12 for a low energy and a wide gap. First the learned potential PET-MAD-S 1.6 quenched them from the melt at about 100 K/ps, with springs to keep hot anions from pairing. r²SCAN then aged each by keeping whichever of over 100 local disturbances lowered it, and r²SCAN+rVV10 relaxed it to zero stress. Plain r²SCAN then relaxed its atoms once more. Each site is a random Al atom of a cell. The film only relaxes about the defect, and isn't melted or annealed with it, so an impurity that was there during growth may be bonded otherwise. Our plane-wave PAW DFT code relaxed each charge at fixed volume and spin, first in r²SCAN (500 eV) from distorted starts and from the neighbouring charges' structures, and then in HSE06 (450 eV) from the best of those, at the k-point (¼, ¼, ¼), with Γ too for the band edges. Spin–orbit coupling and zero-point motion are left out. Charged cells have Kumagai and Oba's correction, and vertical levels that of Gake et al., both in our own code, with the film's dielectric constants from perturbation theory in r²SCAN, at Γ in one to three of its cells.", "known_error": "In our tests, mostly on vacancies, H and main-group guests in oxides and nitrides, a site's thermodynamic level in HSE06 moved by 0.05 eV in VASP at the same structures (root mean square), by 0.2 in a cell four times as large, and by 0.2 with 60% more starts, which moved a mean of six sites by 0.1. Most hardly moved, and a few by 1 eV or more. Those starts moved HSE06's vertical levels by 0.4 eV, and formation energies in both HSE06 and r²SCAN by 0.2, apart from two sites in Si₃N₄. Where we compared them, HSE06's gaps of such cells lay from about 1.5 eV under measured ones (SiO₂ and AlN) to about 1 over (Nb₂O₅), so whether a level near an edge is in a real film's gap isn't settled.", "check_against_measurements": "We found no measured level of an identified defect in an amorphous nitride. In HSE06, eleven vertical levels in amorphous oxides were 0.9 eV from measured absorption, photoemission and detrapping energies (root mean square), which misses our bar of 0.6, though an absorption also has the attraction that these leave out. The error in a change was 1.2 eV, against 2.1 for predicting none. HSE06's thermodynamic levels in two silicate glasses failed against redox potentials in melts: under 80% of pairs were in order, and changes were worse than predicting none. A melt compensates each charge and these cells don't, and the errors follow the defect's charge, by about 1 eV for each unit.", "definitions": "A level is the Fermi level at which two relaxed charges are equal in energy, whatever barrier lies between them. A vertical level keeps the atoms of its first charge, and has no attraction between electron and hole. Each method's edges are its own highest filled and lowest empty levels of the same cell with nothing added. They can be tail states, and they and the film's own traps can lie on the miscoordinated atoms that a fast quench leaves. U is the level at which a charge gains an electron less that at which it loses one. It is given only at sites where every carrier is on or beside the defect, and the spin on the Y changes in both steps with no bond between anions made or broken, so its mean needn't be the difference of the mean levels. A carrier counts as spread if under about half of it lies in a sphere of 15 atoms' volume. So small a cell can't hold a shallow, hydrogen-like state. A state with no unpaired electron is spin-restricted. Each method has its own state of each charge, which is the lowest that it found, except that one with a spread carrier has to be 0.7 eV lower to count, and one with a carrier trapped elsewhere 0.5 eV. Charges that weren't tried can be lower, as the film itself can trap further carriers. A bond is any contact within 0.45 Å of the covalent radii's sum that no third atom bridges at over 80°. Formation energies have the Fermi level at the method's own valence edge, and exchange atoms with hcp Y and fcc Al. They leave out what the glass itself gained, where undoing the defect shows a gain. If the Y held all the change, its formal valence would be the charge plus 3. An atom's spin or share is that in its Voronoi cell.", "charges_tried": ["+1", "0", "−1"], "site": "4 of 6", "place_angstrom": [7.14, 7.57, 1.67], "bonds_of_the_Al_that_was_there_in_r2scan": "N at 1.85, N at 1.87, N at 1.93, N at 2.05 Å", "the_host_cells_atoms_by_number_of_bonds_in_r2scan": {"Al": {"3": 1, "4": 46, "5": 7}, "N": {"3": 2, "4": 48, "5": 4}}, "structure_before_relaxing_made_from_the_r2scan_host": {"lattice_angstrom": [[10.64, 0.032, 0.076], [0.032, 10.43, -0.013], [0.077, -0.012, 10.576]], "positions_angstrom": {"Al1": [0.08, 3.07, 1.51], "Al2": [3.07, 3.38, 2.06], "Al3": [7.61, 7.32, 9.14], "Al4": [1.9, 0.42, 2.37], "Al5": [6.91, 9.7, 7.5], "Al6": [1.07, 4.01, 9.24], "Al7": [3.05, 5.89, 10.3], "Al8": [10.5, 1.34, 9.67], "Al9": [6.31, 9.8, 10.33], "Al10": [8.02, 2.43, 0.24], "Al11": [1.27, 5.25, 1.97], "Al12": [1.9, 6.52, 4.48], "Al13": [4.07, 3.33, 9.37], "Al14": [9.0, 4.56, 8.73], "Al15": [5.57, 10.04, 2.49], "Al16": [0.2, 6.33, 6.88], "Al17": [3.34, 9.03, 0.44], "Al18": [6.84, 1.03, 5.59], "Al19": [6.19, 1.98, 8.67], "Al20": [9.83, 1.32, 5.18], "Al21": [0.32, 9.42, 4.92], "Al22": [8.48, 9.58, 3.5], "Al23": [8.55, 4.41, 5.58], "Al24": [6.03, 8.56, 4.52], "Al25": [3.07, 5.5, 7.19], "Al26": [9.64, 6.77, 3.81], "Al27": [3.93, 2.73, 6.53], "Al28": [3.9, 0.07, 8.43], "Al29": [5.58, 2.26, 0.91], "Al30": [10.1, 0.77, 2.19], "Al31": [7.27, 4.97, 2.44], "Al32": [9.98, 9.31, 7.76], "Al33": [0.58, 8.18, 1.86], "Al34": [7.62, 2.28, 3.06], "Al35": [5.61, 3.94, 4.78], "Al36": [4.65, 7.67, 8.6], "Al37": [6.13, 4.9, 7.8], "Al38": [1.31, 8.48, 9.44], "Al39": [6.55, 5.11, 10.47], "Al40": [1.56, 1.09, 7.09], "Al41": [4.76, 6.52, 5.56], "Al42": [9.36, 9.02, 0.22], "Al43": [3.12, 8.49, 3.56], "Al44": [0.72, 3.85, 6.39], "Al45": [4.42, 5.67, 2.53], "Al46": [8.21, 7.48, 5.93], "Al47": [4.45, 10.44, 5.56], "Al48": [2.36, 1.4, 10.29], "Al49": [4.65, 2.03, 3.53], "Al50": [9.65, 6.08, 0.57], "Al51": [1.67, 2.32, 4.13], "Al52": [2.36, 8.47, 6.65], "Al53": [8.63, 2.49, 7.47], "N54": [3.01, 5.25, 1.38], "N55": [9.71, 9.47, 2.03], "N56": [10.6, 0.18, 6.51], "N57": [4.95, 9.48, 0.95], "N58": [7.79, 4.22, 7.28], "N59": [4.72, 4.62, 6.38], "N60": [1.64, 5.47, 5.97], "N61": [10.68, 4.83, 8.02], "N62": [0.83, 1.36, 0.94], "N63": [3.75, 7.24, 6.98], "N64": [3.74, 6.7, 3.94], "N65": [1.8, 8.37, 4.89], "N66": [5.96, 6.11, 1.59], "N67": [8.29, 8.37, 7.62], "N68": [3.0, 1.65, 3.05], "N69": [4.53, 3.91, 3.27], "N70": [0.29, 4.58, 0.42], "N71": [9.78, 2.97, 5.95], "N72": [6.18, 9.81, 5.86], "N73": [5.14, 1.95, 5.31], "N74": [9.07, 2.22, 1.83], "N75": [2.22, 9.07, 2.0], "N76": [7.67, 8.48, 10.61], "N77": [9.43, 6.05, 5.59], "N78": [1.22, 3.64, 2.88], "N79": [6.49, 6.97, 5.33], "N80": [6.93, 3.66, 1.12], "N81": [2.08, 2.57, 5.98], "N82": [2.85, 4.7, 8.9], "N83": [5.98, 6.44, 8.87], "N84": [4.34, 1.9, 8.16], "N85": [7.38, 3.95, 4.11], "N86": [0.79, 7.99, 7.64], "N87": [1.35, 2.11, 8.81], "N88": [9.18, 2.68, 9.31], "N89": [6.01, 1.41, 2.54], "N90": [8.37, 5.76, 9.91], "N91": [7.35, 1.2, 7.38], "N92": [10.2, 10.01, 9.45], "N93": [0.72, 6.65, 3.0], "N94": [8.64, 6.3, 2.25], "N95": [5.84, 3.79, 9.25], "N96": [2.64, 10.11, 9.72], "N97": [5.47, 9.42, 8.65], "N98": [0.48, 0.73, 3.77], "N99": [3.13, 7.59, 9.82], "N100": [10.71, 7.64, 0.24], "N101": [6.7, 1.21, 10.29], "N102": [3.04, 10.24, 6.79], "N103": [3.68, 2.52, 0.43], "N104": [9.35, 8.5, 4.69], "N105": [8.22, 0.94, 4.32], "N106": [6.93, 8.87, 2.96], "N107": [4.47, 9.58, 3.95], "Y108": [7.14, 7.57, 1.67]}}, "gap_in_hse06_ev": 3.6, "gap_in_r2scan_ev": 2.86, "levels": [{"charges": "+1/0", "above_valence_edge_in_hse06_ev": 0.42, "below_conduction_edge_in_hse06_ev": 3.19, "above_valence_edge_in_r2scan_ev": -0.04, "notes_on_hse06": ["Here the spin changes on the atoms beside the Y, and hardly on the Y itself."]}, {"charges": "0/−1", "above_valence_edge_in_hse06_ev": 3.47, "below_conduction_edge_in_hse06_ev": 0.14, "above_valence_edge_in_r2scan_ev": 2.78, "notes_on_hse06": ["Here a carrier lies mainly on the film's atoms beyond the defect's first neighbours at charge −1, in a trap that the film has anyway or that the defect made."]}], "vertical_levels": [{"from_charge": "+1", "to_charge": "0", "above_valence_edge_in_hse06_ev": 1.53, "below_conduction_edge_in_hse06_ev": 2.07}, {"from_charge": "0", "to_charge": "+1", "above_valence_edge_in_hse06_ev": -0.46, "below_conduction_edge_in_hse06_ev": 4.06, "notes_on_hse06": ["Here it lies within the valence band."]}], "gained_by_the_glass_itself_in_hse06_ev": 0.15, "gained_by_the_glass_itself_in_r2scan_ev": 0.15, "states_in_hse06": [{"charge": "+1", "unpaired_electrons": 1, "carriers": "on or beside the defect", "lowest_of_the_charges_tried_at_fermi_levels": "below 0.42 eV", "formation_energy_in_r2scan_ev": 0.29, "correction_included_in_hse06_ev": 0.37, "bonds_of_the_added_Y": "N at 2.12, N at 2.20, N at 2.23, N at 2.44, N at 2.48 Å", "atoms_with_most_spin": [{"atom": "N66", "spin": 0.5, "from_the_added_atom_angstrom": 2.2, "bonds": "Al at 1.88, Al at 1.97, Al at 1.97, Y at 2.23 Å"}, {"atom": "N80", "spin": 0.36, "from_the_added_atom_angstrom": 4.0, "bonds": "Al at 1.88, Al at 1.91, Al at 1.96, Al at 2.03 Å"}], "other_minima": [{"uncorrected_energy_over_this_in_hse06_ev": 0.34, "unpaired_electrons": 1, "carriers": "some trapped elsewhere in the film"}], "unpaired_electrons_tried_in_either_method": [1], "starts": {"HSE06": 3, "r²SCAN": 9}, "largest_force_ev_per_angstrom": 0.024, "relaxed_positions_of_atoms_that_moved_over_0.15_angstrom": {"Al31": [7.38, 4.88, 2.5], "Al45": [4.32, 5.54, 2.57], "N57": [5.13, 9.21, 1.02], "N66": [5.88, 5.73, 1.55], "N76": [7.78, 8.7, 10.31], "N92": [10.37, 10.0, 9.4], "N94": [8.75, 6.12, 2.29], "N106": [6.93, 9.04, 3.14], "Y108": [7.0, 7.66, 1.53]}}, {"charge": "0", "unpaired_electrons": 0, "lowest_of_the_charges_tried_at_fermi_levels": "above 0.42 eV and below 3.47 eV", "formation_energy_in_r2scan_ev": 0.24, "bonds_of_the_added_Y": "N at 2.13, N at 2.15, N at 2.22, N at 2.45, N at 2.52 Å", "unpaired_electrons_tried_in_either_method": [0], "starts": {"HSE06": 1, "r²SCAN": 8}, "largest_force_ev_per_angstrom": 0.014, "relaxed_positions_of_atoms_that_moved_over_0.15_angstrom": {"N57": [5.13, 9.26, 1.01], "N66": [5.85, 5.88, 1.56], "N76": [7.78, 8.71, 10.28], "N92": [10.38, 9.99, 9.41], "N94": [8.73, 6.1, 2.29], "N106": [6.92, 9.07, 3.15], "Y108": [7.01, 7.68, 1.55]}}, {"charge": "−1", "unpaired_electrons": 1, "carriers": "some trapped elsewhere in the film", "lowest_of_the_charges_tried_at_fermi_levels": "above 3.47 eV", "formation_energy_in_r2scan_ev": 3.03, "correction_included_in_hse06_ev": -0.05, "bonds_of_the_added_Y": "N at 2.17, N at 2.24, N at 2.25, N at 2.45, N at 2.53 Å", "atoms_with_most_spin": [{"atom": "Al31", "spin": 0.34, "from_the_added_atom_angstrom": 3.0, "bonds": "N at 1.87, N at 1.90, N at 1.92 Å"}, {"atom": "Al45", "spin": 0.14, "from_the_added_atom_angstrom": 3.2, "bonds": "N at 1.88, N at 1.89, N at 1.92, N at 1.93 Å"}], "other_minima": [{"uncorrected_energy_over_this_in_hse06_ev": 0.12, "unpaired_electrons": 1}], "unpaired_electrons_tried_in_either_method": [1], "starts": {"HSE06": 2, "r²SCAN": 10}, "largest_force_ev_per_angstrom": 0.03, "relaxed_positions_of_atoms_that_moved_over_0.15_angstrom": {"Al6": [1.16, 4.12, 9.31], "Al7": [3.58, 5.93, 10.51], "Al31": [7.32, 4.85, 2.58], "Al38": [1.38, 8.31, 9.45], "Al39": [6.49, 5.06, 10.35], "N54": [2.84, 5.19, 1.46], "N57": [5.08, 9.3, 1.0], "N66": [5.2, 6.04, 0.8], "N76": [7.72, 8.65, 10.35], "N83": [6.05, 6.5, 8.61], "N85": [7.4, 3.8, 4.19], "N94": [8.65, 6.12, 2.29], "N106": [6.9, 9.01, 3.09], "Y108": [6.72, 7.55, 1.49]}}]}